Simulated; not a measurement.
{"formula": "Mn3Cr2Nb(PO4)6", "space_group": "P1", "property": "magnetic ground state among collinear orders", "method": {"name": "r²SCAN+U (U = 1.7 eV on Mn and 1 eV on Cr)", "program": "dft", "known_error": "On oxides and halides with a U in our tests, it told rightly whether a magnet has a net moment or is an antiferromagnet in 158 of 184, missed measured ordered moments by 0.3 μB on average, and gave an order to 10 of 11 that really have none. Its competing phases and elements may have used any of our builds. Put on one zero, their energies agreed within 0.13 meV per atom in nine of ten, but about one magnetic run in fifty ended in another state."}, "notes": ["The moments are spins alone, and a site's is that within a sphere whose radius is about 0.4 of its atom's shortest bond.", "A label such as Mn2 counts that element's sites, in the structure's order.", "In our tests on oxides, the gap in r²SCAN with a U missed measured ones by 0.5 eV on average, and was about as often too wide as too narrow.", "With a U, an order of the d orbitals can distort a crystal far more than it really does."], "caution": "Some of these results are doubtful; see the notes after them.", "values": {"magnetic_order": "antiferromagnetic", "kind_of_order_is_decided_in_this_method": true, "net_moment_μB_per_formula_unit": 0.0, "site_moments_μB": {"Mn2": [3.38, -3.38], "Mn1": [4.13, -4.13], "Mn3": [4.07, -4.07], "Cr2": [2.49, -2.49], "Cr1": [2.51, -2.51], "O8": [0.05, -0.05]}, "list_of_orders": [{"order": "the ground state's order (spins opposed in all of the Cr1–Mn2 pairs at 2.96 Å, all of the Cr2–Mn3 pairs at 2.96 Å, all of the Cr2–Mn1 pairs at 3.04 Å and all of the Mn1–Mn2 pairs at 4.03 Å)", "energy_meV_per_magnetic_atom": -3.0}, {"order": "spins opposed in all of the Cr1–Mn2 pairs at 2.96 Å, all of the Cr2–Mn3 pairs at 2.96 Å, none of the Cr2–Mn1 pairs at 3.04 Å and none of the Mn1–Mn2 pairs at 4.03 Å", "energy_meV_per_magnetic_atom": -0.7}, {"order": "spins opposed in all of the Cr1–Mn2 pairs at 2.96 Å, all of the Cr2–Mn3 pairs at 2.96 Å, all of the Cr2–Mn1 pairs at 3.04 Å and none of the Mn1–Mn2 pairs at 4.03 Å", "energy_meV_per_magnetic_atom": -0.3}, {"order": "parallel spins", "energy_meV_per_magnetic_atom": 0}, {"order": "Cr opposed to Mn (spins opposed in all of the Cr1–Mn2 pairs at 2.96 Å, all of the Cr2–Mn3 pairs at 2.96 Å, all of the Cr2–Mn1 pairs at 3.04 Å and none of the Mn1–Mn2 pairs at 4.03 Å)", "energy_meV_per_magnetic_atom": 2.5}]}, "structure": {"cell": {"a": 8.312, "b": 8.347, "c": 8.409, "alpha": 62.37, "beta": 62.79, "gamma": 62.67}, "sites": [["Mn", "1a", 0, 0, 0], ["Mn", "1a", 0.1993, 0.2015, 0.2032], ["Mn", "1a", 0.6936, 0.7077, 0.7052], ["Cr", "1a", 0.343, 0.3502, 0.3512], ["Cr", "1a", 0.8459, 0.8509, 0.85], ["Nb", "1a", 0.498, 0.4987, 0.5005], ["P", "1a", 0.0925, 0.8006, 0.4045], ["P", "1a", 0.2894, 0.6, 0.9167], ["P", "1a", 0.4003, 0.0986, 0.7947], ["P", "1a", 0.5984, 0.9159, 0.2928], ["P", "1a", 0.7971, 0.4035, 0.1019], ["P", "1a", 0.9111, 0.2971, 0.6097], ["O", "1a", 0.0242, 0.8171, 0.2602], ["O", "1a", 0.0932, 0.7424, 0.9079], ["O", "1a", 0.1082, 0.2804, 0.4565], ["O", "1a", 0.1789, 0.9544, 0.3418], ["O", "1a", 0.2541, 0.5942, 0.4281], ["O", "1a", 0.2584, 0.0265, 0.809], ["O", "1a", 0.2654, 0.4389, 0.1127], ["O", "1a", 0.3379, 0.1888, 0.9401], ["O", "1a", 0.3676, 0.525, 0.7445], ["O", "1a", 0.4246, 0.2592, 0.5867], ["O", "1a", 0.4361, 0.1121, 0.2739], ["O", "1a", 0.4394, 0.6642, 0.8967], ["O", "1a", 0.5174, 0.747, 0.3666], ["O", "1a", 0.5897, 0.4293, 0.2597], ["O", "1a", 0.6038, 0.9561, 0.786], ["O", "1a", 0.6646, 0.887, 0.4439], ["O", "1a", 0.7386, 0.9097, 0.0976], ["O", "1a", 0.7444, 0.3708, 0.5233], ["O", "1a", 0.7883, 0.605, 0.9577], ["O", "1a", 0.8157, 0.2547, 0.0383], ["O", "1a", 0.8693, 0.4466, 0.6844], ["O", "1a", 0.9027, 0.0988, 0.7467], ["O", "1a", 0.9475, 0.344, 0.1908], ["O", "1a", 0.9524, 0.7907, 0.6055]], "relaxed_in": "r²SCAN+U (U = 1.7 eV on Mn and 1 eV on Cr)", "starting_structure": "a calculated one from the Materials Project"}, "ground_state": {"method": "r²SCAN+U", "program": "dft", "energy_above_hull_meV_per_atom": 109}, "notes_on_the_results": {"notes": ["By their coarse meshes of k-points, the list's energies can be several meV off.", "The crystal's relaxation began in space group R3 with 36 atoms in the primitive cell, and didn't keep that symmetry.", "Spins are opposed in all of the Cr2–Mn3 pairs at 2.94 Å and in all of the Cr1–Mn2 pairs at 2.94 Å. The spins form alternating (011) layers, 1.8 to 2.5 Å apart.", "This is the lowest state found from 45 collinear starts. The list's distances and energies, per Mn or Cr atom, are from rougher runs with fewer k-points, on the structure relaxed from parallel spins. With the two compared states relaxed and with the full k-points, this state lies 3.5 meV per Mn or Cr atom below parallel spins. The list leaves out further states, from −0.1 up.", "The electrons with a U may settle in several states, and this is the lowest that a search found in this cell. The orbitals with a U have less symmetry than the starting structure, and the atoms were free to follow."]}}